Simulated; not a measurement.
{"formula": "CdS", "space_group": "F-43m", "property": "a dopant's or impurity's charge states, levels and formation energy", "of": {"defect": "interstitial Cl"}, "series": ["Guests between the atoms in CdS (F-43m)", "Cl between the atoms in different crystals"], "results": {"r²SCAN": {"method": {"name": "r²SCAN supercell at one k-point, searched from several starting structures in PBEsol, corrected for its size, and set against HSE06's band edges, with the energies of the states that are stable or nearly so from a larger supercell of 128 atoms", "program": "VASP 6.6.1 for the supercells and the alignment of the band edges, and our DFT code for the host's permittivities, gap in HSE06 and competing phases, with our own scripts for the search, the relaxations and the size correction", "known_error": "As it's run here, against 10 measured levels of interstitials (all in Si or Ge), this method was 0.08 eV off on average, or 7% of the gap (18% at worst), where guessing mid-gap is 27% off. Any that it didn't find in the gap (2) count as at its edge. That passed our mark. The tests of the method as it's run here weren't blind: the calculation, and our rules for which values count, were refined after results on those cases had been seen, though nothing was fitted to them. Formation energies were checked only for 8 interstitial 3d metals in Si, and were 0.43 eV (16%) from measured ones on average, and mostly too low.", "formation_energies": "They are VASP's, all lowered by 0.05 eV, which is our DFT code's difference from it on single points at a charge of +1, each with its own elements. That is because VASP's PAW files here are lighter."}, "values": {"host_band_gap_in_HSE06_eV": 2.11, "stable_charges": null, "transition_levels": [{"charges": "+1/-1", "above_valence_band_eV": null, "below_conduction_band_eV": null}], "formation_energy_with_fermi_level_at_valence_band_top_eV": {"+1": null, "0": 2.65, "-1": 3.8}, "formation_energy_with_fermi_level_in_mid_gap_eV": null, "growth_for_these_energies": {"favours_the_defect": "most", "chemical_potentials_from_elements_at_0_K_eV": {"Cl": -1.26}, "in_equilibrium_with": ["elemental S", "solid CdCl₂ from the Materials Project"]}, "capture_of_a_carrier": {"charge_before": -1, "captures": "hole", "zero_phonon_line_eV": 1.14, "relaxation_energy_eV": null, "mean_phonon_energy_meV": null, "huang_rhys_factor": null, "classical_barrier_to_nonradiative_capture_eV": null, "emission_peak_if_radiative_eV": null, "emission_width_at_300_K_eV": null}}, "bader_charges": {"method": "Bader's partition of r²SCAN's density in our DFT code, on VASP's structures and spins, in units of e. They are usually much smaller than formal charges.", "by_the_cell's_charge": {"+1": {"guest": -0.33, "nearest_neighbours": [{"element": "S", "count": 1, "mean_charge": -0.34, "in_the_perfect_crystal": -0.94}]}, "−1": {"guest": -0.66, "nearest_neighbours": [{"element": "Cd", "count": 4, "mean_charge": 1.0, "in_the_perfect_crystal": 0.94}, {"element": "S", "count": 6, "mean_charge": -0.96, "in_the_perfect_crystal": -0.94}]}}}, "second_code": {"method": "Our DFT code repeated the stable states in r²SCAN as single points on VASP's structures and spins, with its own PAW files and its own energies of the elements. It then searched each for a lower electronic state, with the spin free and the atoms held. The structures, the band edges, any change in a larger supercell and any hydrogen-like estimate are taken from the first calculation, so those aren't checked.", "search_by_charge": {"+1": "It found no state more than 0.05 eV lower.", "−1": "It found no state more than 0.05 eV lower."}}}, "HSE06": {"method": {"name": "HSE06 supercell at one k-point, with the atoms relaxed from where r²SCAN left them after a search in PBEsol, and corrected for its size, with r²SCAN's changes of energy in a larger supercell of 128 atoms", "program": "Our DFT code, after the semilocal runs in VASP 6.6.1, with our own scripts for the search, the relaxations and the size correction", "known_error": "As it's run here, against 9 measured levels of interstitials (all in Si or Ge), this method was 0.13 eV off on average, or 12% of the gap (28% at worst), where guessing mid-gap is 26% off. Any that it didn't find in the gap (2) count as at its edge. That missed our pass mark, since it lacked over a fifth of the levels. It gave no value for 1 more. The tests of the method as it's run here weren't blind: the calculation, and our rules for which values count, were refined after results on those cases had been seen, though nothing was fitted to them."}, "values": {"host_band_gap_eV": 2.11, "stable_charges": null, "transition_levels": [{"charges": "+1/-1", "above_valence_band_eV": null, "below_conduction_band_eV": null}]}}, "DD-RSH-CAM": {"method": {"name": "DD-RSH-CAM supercell at one k-point, with the atoms relaxed from where r²SCAN left them after a search in PBEsol, and corrected for its size, with r²SCAN's changes of energy in a larger supercell of 128 atoms", "program": "Our DFT code, after the semilocal runs in VASP 6.6.1, with our own scripts for the search, the relaxations and the size correction", "known_error": "As it's run here, against 9 measured levels of interstitials (all in Si or Ge), this method was 0.23 eV off on average, or 20% of the gap (54% at worst), and mostly too high, where guessing mid-gap is 26% off. Any that it didn't find in the gap (2) count as at its edge. That missed our pass mark, since it lacked over a fifth of the levels. It gave no value for 1 more. The tests of the method as it's run here weren't blind: the calculation, and our rules for which values count, were refined after results on those cases had been seen, though nothing was fitted to them."}, "values": {"host_band_gap_eV": 2.68, "stable_charges": null, "transition_levels": [{"charges": "+1/-1", "above_valence_band_eV": null, "below_conduction_band_eV": null}]}}}, "explaining_quantities": {"about": "These are for the first supercell, and the charges that came out stable, except those whose energy is only an estimate. Each functional relaxes from the last one's structure, and stops once it's predicted to gain under 8 meV more (16 in r²SCAN, after its first step), so distances may be a few hundredths of an Å off its own minimum, or still the last one's. One k-point can split bonds that should be equal, by as much as 6% for a soft centre in a narrow gap, and so a splitting of that size doesn't show a real distortion. A guest's move off its site may be false too. Orbitals are Kohn–Sham ones at the supercell's one k-point, which misses the band edges, and count from that functional's own valence-band top with no correction for the cell's charge, so they aren't transition levels. The nearest atoms needn't all be bonded.", "host_band_edges_on_r²SCAN's_structure_with_the_mean_potentials_aligned": {"r²SCAN": {"valence_band_top_eV": 0.0, "conduction_band_bottom_eV": 1.53}, "HSE06": {"valence_band_top_eV": -0.39, "conduction_band_bottom_eV": 1.72}}, "host_static_permittivity_in_r²SCAN_principal_values": [9.1, 9.1, 9.1], "r²SCAN": {"moments_and_shares": "within VASP's atomic spheres", "by_charge": {"+1": {"is_settled": false, "nearest_atoms_Å": {"S": [2.92], "Cd": [2.62, 3.17]}, "largest_move_of_a_host_atom_Å": 0.91, "the_cell's_moment_μB": 0, "highest_filled_orbital": {"eV": -0.15, "percent_on_the_guest": 0}, "lowest_empty_orbital": {"eV": 2.36, "percent_on_the_guest": 0}}, "-1": {"is_settled": false, "no_atom_moved_in_this_functional": true, "nearest_atoms_Å": {"Cd": [2.57, 2.57, 2.59, 2.59], "S": [3.1, 3.1, 3.1, 3.11, 3.11, 3.12]}, "largest_move_of_a_host_atom_Å": 0.19, "the_cell's_moment_μB": 0, "highest_filled_orbital": {"eV": 0.26, "percent_on_the_guest": 24}, "lowest_empty_orbital": {"eV": 2.54, "percent_on_the_guest": 1}}}}, "HSE06": {"moments_and_shares": "Hirshfeld's and Voronoi's, in our DFT code", "by_charge": {"+1": {"is_settled": false, "nearest_atoms_Å": {"S": [2.95], "Cd": [2.6, 3.17]}, "largest_move_of_a_host_atom_Å": 0.89, "the_cell's_moment_μB": 0, "highest_filled_orbital": {"eV": -0.18, "percent_on_the_guest": 0}, "lowest_empty_orbital": {"eV": 2.97, "percent_on_the_guest": 0}}, "-1": {"is_settled": false, "nearest_atoms_Å": {"Cd": [2.56, 2.56, 2.57, 2.58], "S": [3.12, 3.12, 3.12, 3.12, 3.12, 3.12]}, "largest_move_of_a_host_atom_Å": 0.19, "the_cell's_moment_μB": 0, "highest_filled_orbital": {"eV": 0.19, "percent_on_the_guest": 18}, "lowest_empty_orbital": {"eV": 3.14, "percent_on_the_guest": 0}}}}, "DD-RSH-CAM": {"moments_and_shares": "Hirshfeld's and Voronoi's, in our DFT code", "by_charge": {"+1": {"is_settled": false, "nearest_atoms_Å": {"S": [2.95], "Cd": [2.6, 3.16]}, "largest_move_of_a_host_atom_Å": 0.88, "the_cell's_moment_μB": 0, "highest_filled_orbital": {"eV": -0.19, "percent_on_the_guest": 0}, "lowest_empty_orbital": {"eV": 3.58, "percent_on_the_guest": 0}}, "-1": {"is_settled": false, "nearest_atoms_Å": {"Cd": [2.55, 2.56, 2.57, 2.57], "S": [3.12, 3.12, 3.12, 3.12, 3.12, 3.12]}, "largest_move_of_a_host_atom_Å": 0.19, "the_cell's_moment_μB": 0, "highest_filled_orbital": {"eV": 0.19, "percent_on_the_guest": 17}, "lowest_empty_orbital": {"eV": 3.75, "percent_on_the_guest": 0}}}}}, "structure": {"host": {"relaxed_in": "r²SCAN", "relaxed_by": "our DFT code", "cell": {"a": 5.878}, "sites": [["Cd", "4a", 0, 0, 0], ["S", "4c", 0.25, 0.25, 0.25]], "starting_structure": "a measured one from the Crystallography Open Database"}, "defect_in_r²SCAN": {"supercell_vectors_Å": [[-8.816, 0.0, 8.816], [0.0, 8.816, 8.816], [-8.816, 8.816, 0.0]], "the_16_nearest_atoms_from_the_guest_by_charge_Å": {"+1, not settled": [["S", -1.47, -0.23, 1.48], ["Cd", 0.93, 2.28, -0.9], ["S", 2.07, 0.27, -2.05], ["Cd", 0.49, -1.54, 2.73], ["Cd", -2.74, -1.54, -0.48], ["S", -1.01, -2.74, -1.89], ["S", 1.9, -2.74, 1.01], ["Cd", 0.48, -1.25, -3.36], ["Cd", 3.37, -1.25, -0.46], ["S", -1.08, 3.16, -2.0], ["S", 2.04, 3.16, 1.11], ["Cd", -2.54, 1.91, 2.54], ["Cd", 0.45, -4.24, -0.45], ["S", -3.97, 0.12, -1.89], ["S", 1.9, 0.12, 3.97], ["Cd", -2.46, 1.52, -3.38]], "-1, not settled": [["Cd", -1.47, 1.5, -1.48], ["Cd", 1.48, 1.5, 1.48], ["Cd", 1.49, -1.48, -1.5], ["Cd", -1.51, -1.48, 1.5], ["S", -0.01, -3.1, 0.0], ["S", 3.1, 0.0, -0.01], ["S", 0.01, 0.0, -3.1], ["S", -3.11, 0.0, 0.01], ["S", -0.01, 0.0, 3.11], ["S", 0.0, 3.12, 0.0], ["Cd", 1.47, -4.43, 1.48], ["Cd", 4.43, -1.47, 1.48], ["Cd", -1.49, -4.43, -1.47], ["Cd", -1.48, -1.47, -4.43], ["Cd", 1.47, -1.47, 4.44], ["Cd", -4.44, -1.47, -1.47]]}}}, "notes": {"on all the methods": ["Charges from +1 to −1 were calculated, in a supercell of 54 atoms whose images lie 12.5 Å apart. There, at one mean-value k-point, away from Γ, VASP relaxed 55 defect structures with PBEsol, and then, with r²SCAN, the best at each charge that the defect held. A relaxation stops, often at its first step in the second functional, once it is predicted to gain under 4 meV more in the first or 8 meV in the second (16 after its first step), and that gain is counted. One that runs out of steps may have up to 50 meV left. The size correction (after Kumagai and Oba) uses a static permittivity of 9.1. Of the structures in PBEsol, 36 began from random places, at charges of +1, 0 and −1, and two of these came to no usable end. Where PBEsol left other forms near the best there, the lowest few were relaxed in r²SCAN too. Last, six in PBEsol began from the best structure of a nearby charge. That stage found no clearly lower state that is counted.", "No sure result came of the search for a distortion that traps an electron at a charge of +1, so a lower state at a charge of 0 may have been missed.", "Only its likeliest places and some random ones were calculated, so a lower one may have been missed.", "A guest that takes a host atom's site, and leaves that atom between the others, can count as this defect too, but the search often misses such forms. The values aren't compared with those of the two as separate defects, which may cost less.", "Only the nearest neighbours are listed, so longer bonds may be left out.", "Every value leaves out spin–orbit coupling, which in r²SCAN narrows the host's gap by 0.02 eV (1%).", "The host was relaxed with its symmetry kept. On a coarser k-mesh that both codes took, VASP's gap with the supercell's PAW files differs from our DFT code's in HSE06 by −0.006 eV (−0.3%), and in DD-RSH-CAM by +0.008 eV (+0.3%).", "DD-RSH-CAM's share of exact exchange comes from the electronic permittivity in r²SCAN, and wasn't made self-consistent. Fitted to the screening in the random-phase approximation on r²SCAN's bands, its inverse range is 1.23 Å⁻¹.", "The search can still miss a lower structure. In 91 settled defects of a random sample, twelve further random starting structures at each charge that they held lowered the least energy at some Fermi level by over 0.1 eV in 11, in r²SCAN's first supercell. The median of those falls was 0.4 eV (17% of the gap), and the largest 1.9 eV. Counting unstable charges too, 27 of 424 states fell by over 0.1 eV. This record's values include no such further random structures.", "To scale any error here, 0.1 eV is 4.7% of this crystal's gap in HSE06. The tests and other runs of ours that the methods' notes cite mostly used earlier builds of the programs."], "on r²SCAN": ["Aligned by the mean electrostatic potential, HSE06's valence-band top lies 0.39 eV below r²SCAN's, and its conduction-band bottom 0.19 eV above r²SCAN's, whose gap is 1.53 eV with the supercell's settings. Unless it is said below, a deep level stays put while those edges move, so its depth changes by that edge's shift.", "With r²SCAN, VASP also relaxed the states that are stable or nearly so in a larger supercell, of 128 atoms whose images lie 16.6 Å apart, and corrected them likewise. That changed their energies by +0.05 eV at +1, −0.07 eV at 0 and −0.12 eV at −1. The results include those changes, while the structures and the relaxation that follows a capture are the first cell's. Any other charge takes the change of the nearest one that was repeated. Counting from the valence-band top, the first cell alone gave (+1/−1) at 1.38 eV. Not all of that is settled.", "At a charge of −1, it has 4 Cd at 2.58 Å and 6 S at 3.11 Å. At a charge of +1, it has 1 S at 2.10 Å, and one Cd atom has moved 0.9 Å away from it.", "From its element at 0 K, whatever else that would form, it costs 1.26 eV less.", "At a charge of −1 the defect can capture a hole from the valence-band top, which frees 1.14 eV. The atoms then rearrange, by 16.7 amu^½ Å in mass-weighted distance. An atom moves by 1.5 Å or more, even to the nearest copy of the final structure. Any error in HSE06's gap passes into these energies. The two charges' structures weren't found in matching places and orientations, and copies that are alike in the crystal can differ in energy in this supercell at its one k-point. So the final state was relaxed again from its copy nearest the initial structure, and ended 0.06 eV higher. This capture is at the level (0/−1), 1.14 eV above the valence-band top and 0.96 eV below the conduction-band bottom. That isn't among the levels above, since the state at a charge of 0 misses being stable by 0.16 eV where it comes nearest. In that state, with one unpaired electron and 75% of the atoms' spin on one S and one Cl, it has 3 Cd at 2.49 to 3.00 Å and 1 S at 2.71 Å, and one S atom has moved 1.3 Å away from it. With the atoms held, the captured hole's level lies near its band as the supercell's own run has that, which needn't be at the edge from which these energies count. So it may be mixed with that band's states, which would weaken the forces, and the relaxation energy, the phonons' energy, the Huang–Rhys factor, the barrier and any emission aren't settled. One pair of parabolas doesn't describe so long a move, so the phonons' energy, the Huang–Rhys factor and the barrier can't be trusted. In our tests of an earlier version of this method in GaN, emission peaks were 0.15 to 0.9 eV too low, or 4 to 26% of its gap.", "These further numbers aren't settled. At a charge of 0 the search for a trapped electron found one that is bound by 0.89 eV, but without the electron that structure relaxes in PBEsol to 0.53 eV below the counted one at +1. The distortion that traps the electron costs 0.85 eV, so that its light would peak at 0.37 eV.", "At a charge of +1 a lower form was found that couldn't be counted, so its energy and levels aren't settled. That charge may be the lowest in mid-gap, so the energy there isn't settled.", "These numbers aren't settled, and are only for information. The charges that came out stable are +1 and −1. With the Fermi level at the valence-band top, the formation energy came out at 1.20 eV at a charge of +1. Counted from the valence-band top, the runs put the level (+1/−1) at 1.30 eV. In mid-gap the formation energy came out at 2.25 eV.", "Cl₂ is taken as no richer than at 1000 K and 1 bar, and all else is at 0 K.", "The chemical potentials rest on energies at 0 K in r²SCAN, by our DFT code, of the elements, the host and any competing phases, each relaxed within its symmetry and searched for lower magnetic states in small cells. Those phases were picked from lists of known and predicted crystals by earlier calculations and learned potentials' estimates, so one may have been missed. Unmeasured cells that seem to be only the host with a little of the guest weren't counted."], "on HSE06": ["Our DFT code then relaxed the perfect cell and three of the defect's structures in HSE06, on the same lattice. The perfect cell's atoms hardly moved. The valence-band top is the perfect cell's highest level, moved by HSE06's step from its k-point to the true top, and the gap of 2.1 eV is HSE06's by our DFT code.", "The study in r²SCAN has these doubts. At a charge of +1 a lower form was found that couldn't be counted, so its energy and levels aren't settled. That charge may be the lowest in mid-gap, so the energy there isn't settled. The hybrid started only from its structures, so a level beside a charge of +1 isn't settled here either.", "At each structure's end our DFT code searched for a lower electronic state, with the net spin free. The atoms were held in that search, so it can miss a state that is lower only once they have moved. For the states that count it found none more than 0.03 eV lower.", "With r²SCAN, VASP also relaxed the states that are stable or nearly so in a larger supercell, of 128 atoms whose images lie 16.6 Å apart, and corrected them likewise. That changed their energies by +0.05 eV at +1, −0.07 eV at 0 and −0.12 eV at −1. HSE06 wasn't run in that cell, and its energies at those charges are given the same changes. Any other charge takes the change of the nearest one that was repeated.", "As the Fermi level rises through the gap, the defect's charge seems to go from +1 to −1. (+1/−1) isn't settled, and came out 1.34 eV above the valence-band top and 0.77 eV below the conduction-band bottom. It takes more than one electron at once (negative U), and there the charge 0 lies 0.23 eV higher.", "Counting from the valence-band top, the study from r²SCAN's energies, in the same gap, has (+1/−1) at 1.30 eV. Not all of that study's levels are settled.", "At a charge of −1, it has 4 Cd at 2.57 Å and 6 S at 3.12 Å.", "The defect's own relaxation in HSE06 gained 0.02 eV at +1, 0.01 eV at 0 and 0.00 eV at −1.", "The following capture's numbers are only for information, and aren't settled, since one of its two states isn't counted as stable. At a charge of −1 the defect can capture a hole from the valence-band top, which frees 1.11 eV. The atoms then rearrange, by 16.5 amu^½ Å in mass-weighted distance, and give 0.86 eV to phonons, so the emission peaks at 0.25 eV. Of that relaxation, 0.11 eV is the correction for the cell's size, mostly for the ions' polarisation beyond it. The motion and its forces are only those within the cell. An atom moves by 1.5 Å or more, even to the nearest copy of the final structure. Any error in HSE06's gap passes into these energies. So this capture's relaxation probably includes a step from one well to another, which one pair of parabolas doesn't describe, and no phonon energy, Huang–Rhys factor, barrier or width is given. The two charges' structures weren't found in matching places and orientations, and copies that are alike in the crystal can differ in energy in this supercell at its one k-point. So the final state was relaxed again from its copy nearest the initial structure, and ended 0.05 eV higher. The relaxation above is to the state as first found, and is unsure by at least that difference, which is 6% of it. This capture is at the level (0/−1), 1.11 eV above the valence-band top and 1.00 eV below the conduction-band bottom. That isn't among the levels above, since the state at a charge of 0 misses being stable by 0.23 eV where it comes nearest. In that state, with one unpaired electron and 53% of the atoms' spin on one S, it has 3 Cd at 2.47 to 2.99 Å and 1 S at 2.67 Å, and one S atom has moved 1.3 Å away from it."], "on DD-RSH-CAM": ["Our DFT code then relaxed the perfect cell and three of the defect's structures in DD-RSH-CAM, on the same lattice. The perfect cell's atoms hardly moved. The valence-band top is the perfect cell's highest level, moved by DD-RSH-CAM's step from its k-point to the true top, and the gap of 2.7 eV is DD-RSH-CAM's by our DFT code. DD-RSH-CAM's share of exact exchange falls from 100% at short range to 18% at long range, which is the inverse of the crystal's electronic permittivity, and is half way between at 0.4 Å.", "The study in r²SCAN has these doubts. At a charge of +1 a lower form was found that couldn't be counted, so its energy and levels aren't settled. That charge may be the lowest in mid-gap, so the energy there isn't settled. The hybrid started only from its structures, so a level beside a charge of +1 isn't settled here either.", "At each structure's end our DFT code searched for a lower electronic state, with the net spin free. The atoms were held in that search, so it can miss a state that is lower only once they have moved. For the states that count it found none more than 0.03 eV lower.", "With r²SCAN, VASP also relaxed the states that are stable or nearly so in a larger supercell, of 128 atoms whose images lie 16.6 Å apart, and corrected them likewise. That changed their energies by +0.05 eV at +1, −0.07 eV at 0 and −0.12 eV at −1. DD-RSH-CAM wasn't run in that cell, and its energies at those charges are given the same changes. Any other charge takes the change of the nearest one that was repeated.", "As the Fermi level rises through the gap, the defect's charge seems to go from +1 to −1. (+1/−1) isn't settled, and came out 1.67 eV above the valence-band top and 1.01 eV below the conduction-band bottom. It takes more than one electron at once (negative U), and there the charge 0 lies 0.25 eV higher.", "Counting from the valence-band top, the study from r²SCAN's energies, in HSE06's gap of 2.1 eV, has (+1/−1) at 1.30 eV. That puts (+1/−1) 0.81 eV below HSE06's conduction-band bottom. Not all of that study's levels are settled.", "At a charge of −1, it has 4 Cd at 2.56 Å.", "The defect's own relaxation in DD-RSH-CAM gained 0.03 eV at +1, 0.02 eV at 0 and 0.00 eV at −1.", "The following capture's numbers are only for information, and aren't settled, since one of its two states isn't counted as stable. At a charge of −1 the defect can capture a hole from the valence-band top, which frees 1.42 eV. The atoms then rearrange, by 16.5 amu^½ Å in mass-weighted distance, and give 0.93 eV to phonons, so the emission peaks at 0.49 eV. Of that relaxation, 0.12 eV is the correction for the cell's size, mostly for the ions' polarisation beyond it. The motion and its forces are only those within the cell. An atom moves by 1.5 Å or more, even to the nearest copy of the final structure. Any error in DD-RSH-CAM's gap passes into these energies. So this capture's relaxation probably includes a step from one well to another, which one pair of parabolas doesn't describe, and no phonon energy, Huang–Rhys factor, barrier or width is given. This capture is at the level (0/−1), 1.42 eV above the valence-band top and 1.26 eV below the conduction-band bottom. That isn't among the levels above, since the state at a charge of 0 misses being stable by 0.25 eV where it comes nearest. In that state, with one unpaired electron and 56% of the atoms' spin on one S, it has 3 Cd at 2.47 to 2.97 Å and 1 S at 2.66 Å, and one S atom has moved 1.3 Å away from it."]}, "run_times": ["HSE06 single point, with a search for lower states, in our DFT code, 2 runs (54 to 55 atoms): 217 to 493 s each on 8 vCPUs (AMD EPYC, Intel Xeon).", "HSE06 relaxation, with a search for lower states, in our DFT code, 5 runs (54 to 55 atoms): 142 to 965 s each on 8 vCPUs (AMD EPYC, Intel Xeon).", "HSE06 band edges of the host in our DFT code (2 atoms): 9 s on 16 vCPUs (AMD EPYC).", "DD-RSH-CAM single point, with a search for lower states, in our DFT code, 2 runs (54 to 55 atoms): 320 to 917 s each on 8 vCPUs (AMD EPYC).", "DD-RSH-CAM relaxation, with a search for lower states, in our DFT code, 5 runs (54 to 55 atoms): 185 to 1,718 s each on 8 vCPUs (AMD EPYC, Intel Xeon).", "DD-RSH-CAM band edges of the host in our DFT code (2 atoms): 36 s on 16 vCPUs (Intel Xeon).", "HSE06 single point of a reference in our DFT code (2 atoms): 5 s on 8 vCPUs (AMD EPYC).", "r²SCAN single point, with a search for lower states, in our DFT code, 3 runs (54 to 55 atoms): 43 to 168 s each on 8 vCPUs (AMD EPYC, Intel Xeon).", "r²SCAN single point of a reference in our DFT code (2 atoms): 3 s on 8 vCPUs (AMD EPYC)."]}